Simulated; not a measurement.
{"material": "Pm-3m LaB₆(111) on Pm-3m ScPd₃(111)", "family": "joints between two conductors", "design": {"substrate": "ScPd3", "film": "LaB6", "fit": 1}, "method": "One abrupt interface between two stoichiometric slabs in vacuum, at 0 K, with the film strained to the substrate. Indices are on the axes of each space group's standard setting. Each crystal was relaxed beforehand in r²SCAN+rVV10 in VASP. The learned potential PET-MAD ranked its faces and endings, and with D3 chose the arrangement, and but for magnetic metals and some other magnets set the film's thinning and inner displacements and each slab's far face, which DFT holds as they are. r²SCAN+rVV10 in our DFT code (PAW, 480 eV, dipole correction) relaxed up to 6 Å on each side of the interface, and the same atoms of each slab alone, for up to three pairs of endings. The values are those of the pair with the highest work of separation less the cost of its two cuts, which is the potential's less what the bare slabs gain in DFT.", "check_against_measurements": {"summary": "The works were compared with published values for 30 pairs. The 6 pairs of solid elements, whose values rest on estimated surface energies, were 0.27 J/m² off (root mean square), but the 24 of a metal on a carbide, nitride or boride, mostly measured as liquid drops and then raised by 28% (the median by which the solid metals' calculated surface energies exceed their liquids' measured surface tensions), were 1.3 J/m² too high on average, and their differences hardly beat predicting none (1.15 against 1.26 J/m²). The work functions of 41 faces, nearly all of elements, were 0.31 eV off, and 0.11 eV too low on average. Works between other compounds, and the distance, are unchecked. About a fifth of the library was added after this comparison: most of its magnets, ordered alloys and semimetals, every crystal of over 24 atoms, and those with Pr, Nd or a noble gas.", "properties": {"work of separation": {"bar": "missed, with an error in a change of 1.18 J/m², against a bar of 0.45 and 1.44 for predicting no change", "least_change_taken_as_resolved": "1.45 J/m²"}, "contact potential": {"bar": "missed, with an error in a change of 0.41 eV, against a bar of 0.30 and 0.82 for predicting no change", "least_change_taken_as_resolved": "0.45 eV"}}}, "warnings": ["Nothing tests how far the two crystals would react in time, or whether this interface could be grown. Other faces, endings or oxygen contents can give very different values."], "substrate": {"formula": "ScPd3", "space_group": "Pm-3m", "lattice_lengths_A": [3.966, 3.966, 3.966], "face": "(111)", "cells_in_the_ending": 1, "outer_planes_before_relaxing": "ScPd₃, ScPd₃ at 2.3 Å", "on_the_relaxed_bare_face": "each element's outermost atom lies at a depth of 0.0 Å for Pd and 0.1 Å for Sc", "bare_work_function_eV": 4.51}, "film": {"formula": "LaB6", "space_group": "Pm-3m", "lattice_lengths_A": [4.148, 4.148, 4.148], "face": "(111)", "cells_in_the_ending": 1, "outer_planes_before_relaxing": "B₃, La at 0.5 Å, B₃ at 1.0 Å, B₃ at 2.4 Å", "on_the_relaxed_bare_face": "each element's outermost atom lies at a depth of 0.0 Å for B and 0.5 Å for La", "note": "The lattice lengths are the unstrained crystal's, and the bare levels the strained film's.", "bare_work_function_eV": 4.07}, "fit": "1 cell of LaB₆(111) on 1 of ScPd₃(111), with [01-1] along [10-1], in 27.2 Å² and 59 atoms; the film is strained by −4.4% and −4.4% in the plane and +3.5% along its normal", "values": {"work_of_separation_J_per_m2": 3.73, "shortest_distance_across_A": 2.25, "contact_potential_eV": -0.44}, "standard_errors": {}, "definitions": {"work_of_separation_J_per_m2": "The energy to part the interface into two relaxed slabs, with the film still strained.", "shortest_distance_across_A": "The shortest distance between an atom of the substrate and one of the film.", "contact_potential_eV": "The film's work function less the substrate's, on the bare faces that join."}, "search": ["the learned potential PET-MAD, with D3's dispersion, relaxed 32 placings, and has a work of separation of 3.56 J/m² for this one", "ScPd₃ ends, before relaxing and in one cell of its face, in ScPd₃, ScPd₃ at 2.3 Å", "LaB₆ ends, before relaxing and in one cell of its face, in B₃, La at 0.5 Å, B₃ at 1.0 Å, B₃ at 2.4 Å"], "other_endings": [], "bonding": "shortest distance across 2.25 Å (B–Pd, the film's atom first); contacts within 1.17 times their covalent radii and 0.7 Å of both atoms' shortest: B–Pd 22.0 per nm² at 2.25 Å, B–Sc 22.0 per nm² at 2.66–2.74 Å", "structure": {"cell_A": [[5.608, 0.0, 0.0], [-2.804, 4.857, 0.0], [0.0, 0.0, 38.4]], "symbols": "Sc Pd Pd Pd Sc Pd Pd Pd Sc Pd Pd Pd Sc Pd Pd Pd Sc Pd Pd Pd Sc Pd Pd Pd B B B La B B B B B B La B B B B B B La B B B B B B La B B B B B B La B B B", "substrate_atoms": 24, "positions_from_the_learned_potential_A": [[2.8, 1.62, 7.28], [-1.39, 4.04, 7.21], [-0.0, 1.64, 7.21], [1.38, 4.04, 7.21], [-0.01, 3.24, 9.44], [4.21, 0.81, 9.47], [2.8, 3.24, 9.47], [1.4, 0.81, 9.47], [5.61, -0.0, 11.75], [1.4, 2.43, 11.75], [2.8, -0.0, 11.75], [-1.4, 2.43, 11.75], [2.8, 1.62, 14.04], [-1.4, 4.05, 14.04], [-0.0, 1.62, 14.04], [1.4, 4.05, 14.04], [0.0, 3.23, 16.22], [4.22, 0.8, 16.33], [2.8, 3.25, 16.33], [1.39, 0.8, 16.33], [-2.8, 4.86, 18.91], [1.41, 2.42, 18.53], [2.81, 0.01, 18.53], [4.2, 2.42, 18.53], [2.81, 2.54, 31.19], [2.01, 1.16, 31.18], [3.6, 1.16, 31.19], [0.0, 3.23, 30.74], [2.81, 3.89, 30.33], [0.84, 0.48, 30.33], [4.77, 0.48, 30.33], [0.0, 0.98, 28.86], [1.95, 4.37, 28.86], [-1.95, 4.36, 28.86], [2.81, 1.62, 28.36], [0.0, 2.25, 27.82], [0.86, 3.74, 27.82], [-0.86, 3.73, 27.82], [-0.02, 4.22, 26.37], [-0.84, 2.73, 26.37], [0.86, 2.77, 26.37], [0.0, 0.0, 25.86], [2.8, 0.63, 25.32], [3.67, 2.11, 25.32], [1.95, 2.12, 25.31], [2.81, 2.61, 23.89], [1.94, 1.12, 23.88], [3.67, 1.12, 23.89], [0.01, 3.23, 23.21], [2.81, 3.87, 22.82], [0.85, 0.5, 22.82], [4.75, 0.49, 22.82], [-0.0, 1.01, 21.36], [1.93, 4.35, 21.36], [-1.93, 4.35, 21.36], [2.81, 1.62, 21.1], [0.0, 2.25, 20.25], [0.86, 3.73, 20.25], [-0.86, 3.73, 20.25]], "relaxed_positions_A": [[2.8, 1.62, 7.28], [-1.39, 4.04, 7.21], [-0.0, 1.64, 7.21], [1.38, 4.04, 7.21], [-0.01, 3.24, 9.44], [4.21, 0.81, 9.47], [2.8, 3.24, 9.47], [1.4, 0.81, 9.47], [5.61, 0.0, 11.75], [1.4, 2.43, 11.75], [2.8, 0.0, 11.75], [-1.4, 2.43, 11.75], [2.8, 1.62, 14.04], [-1.4, 4.05, 14.04], [0.0, 1.62, 14.04], [1.4, 4.05, 14.04], [-0.0, 3.24, 16.22], [4.23, 0.8, 16.35], [2.81, 3.26, 16.34], [1.39, 0.8, 16.34], [-2.8, 4.85, 18.87], [1.4, 2.43, 18.54], [2.8, 0.0, 18.54], [4.2, 2.43, 18.54], [2.81, 2.53, 31.24], [2.02, 1.16, 31.24], [3.61, 1.16, 31.24], [0.01, 3.23, 30.79], [2.81, 3.88, 30.38], [0.85, 0.48, 30.38], [4.78, 0.48, 30.39], [0.01, 0.98, 28.91], [1.96, 4.36, 28.91], [-1.95, 4.36, 28.91], [2.81, 1.62, 28.41], [0.01, 2.24, 27.87], [0.86, 3.73, 27.87], [-0.86, 3.72, 27.87], [-0.01, 4.22, 26.42], [-0.84, 2.73, 26.42], [0.86, 2.76, 26.42], [0.0, -0.0, 25.91], [2.8, 0.62, 25.37], [3.68, 2.11, 25.37], [1.95, 2.12, 25.37], [2.81, 2.62, 23.94], [1.94, 1.12, 23.94], [3.67, 1.11, 23.94], [0.0, 3.24, 23.35], [2.81, 3.86, 22.87], [0.86, 0.5, 22.86], [4.75, 0.49, 22.87], [0.0, 1.01, 21.42], [1.93, 4.35, 21.42], [-1.92, 4.35, 21.42], [2.81, 1.62, 21.13], [0.0, 2.24, 20.29], [0.86, 3.73, 20.29], [-0.85, 3.73, 20.29]], "largest_force_eV_per_A": 0.009}, "run_times": ["structure search with the learned potential PET-MAD and D3 (59 atoms): 103 s on 16 vCPUs (Intel Xeon).", "r²SCAN+rVV10 relaxation of a slab in our DFT code, 3 runs (24 to 59 atoms): 27 to 158 s each on 16 vCPUs (AMD EPYC, Intel Xeon).", "r²SCAN+rVV10 single point of a slab in our DFT code, 3 runs (24 to 59 atoms): 37 to 176 s each on 16 vCPUs (AMD EPYC, Intel Xeon)."]}